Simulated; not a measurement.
{"formula": "LaPd2GaGe", "space_group": "P4/nmm", "property": "electric field gradients and quadrupole couplings", "method": {"name": "r²SCAN", "program": "our DFT code", "known_error": "In our tests on 74 crystals, 83 quadrupole couplings of various elements lay typically 10% from the measured ones, and within 25% four times in five, though small ones can be far off."}, "notes": ["The gradients are for atoms at rest. Vzz is the tensor's principal value of largest size. A coupling is the size of eQVzz/h, for the isotope's tabulated quadrupole moment Q (Stone, IAEA, INDC(NDS)-0833, 2021). A site's number counts its element's sites in the structure's order."], "caution": "Some of these results are doubtful; see the notes after them.", "structure": {"origin_choice": 2, "cell": {"a": 4.364, "c": 10.234}, "sites": [["La", "2c", 0.25, 0.25, 0.2484], ["Pd", "2a", 0.75, 0.25, 0], ["Pd", "2c", 0.25, 0.25, 0.6291], ["Ga", "2b", 0.75, 0.25, 0.5], ["Ge", "2c", 0.25, 0.25, 0.8716]], "relaxed_in": "r²SCAN", "starting_structure": "a guess, made by putting other elements into another crystal's structure, and relaxing or resizing it with learned potentials"}, "values": {"sites": {"La": {"Vzz_1e21_V_per_m2": 3.93, "asymmetry": 0.0, "isotope": "139La", "quadrupole_coupling_size_MHz": 19.6, "highest_NQR_line_MHz": 4.2}, "Pd1": {"Vzz_1e21_V_per_m2": 2.47, "asymmetry": 0.0, "isotope": "105Pd", "quadrupole_coupling_size_MHz": 39.4, "highest_NQR_line_MHz": 11.8}, "Pd2": {"Vzz_1e21_V_per_m2": -0.67, "asymmetry": 0.0, "isotope": "105Pd", "quadrupole_coupling_size_MHz": 10.7, "highest_NQR_line_MHz": 3.22}, "Ga": {"Vzz_1e21_V_per_m2": -2.3, "asymmetry": 0.0, "Vzz_axis": "along c", "isotope": "69Ga", "quadrupole_coupling_size_MHz": 9.52, "highest_NQR_line_MHz": 4.76}, "Ge": {"Vzz_1e21_V_per_m2": 0.39, "asymmetry": 0.0, "isotope": "73Ge", "quadrupole_coupling_size_MHz": 1.83, "highest_NQR_line_MHz": 0.305}}}, "ground_state": {"method": "r²SCAN", "program": "our DFT code", "energy_above_hull_meV_per_atom": 0, "magnetic_order": "none"}, "notes_on_the_results": {"notes": ["By Löwdin's projections, Ga's p orbital along the axis of Vzz holds 0.80 electrons, and the two across it 0.72 each on average. These counts move charge from anions to cations, so they compare only between sites with like neighbours, and to about 0.03 electron. In our tests an imbalance of under 0.2 electron followed the gradient poorly.", "The gradient at Pd1 and Pd2 is what is left of large parts that cancel. In our repeats of gradients over 0.3 × 10²¹ V/m² that passed our other checks, our DFT code's and VASP's sizes differed by over a quarter at 3 of 36 sites of Pd and 12 of 55 of Pt.", "At La, Pd1, Pd2 and Ge, a coarser mesh of k-points may change the gradient by up to a quarter, or by 0.04 × 10²¹ V/m² where it is small."]}, "run_times": {"this_property": ["Our DFT code, r²SCAN single point with electric field gradients (10 atoms, 2,028 k-points): 24 s on 16 vCPUs (AMD EPYC).", "Our DFT code, r²SCAN single point with electric field gradients (10 atoms, 968 k-points): 33 s on 4 vCPUs (AMD EPYC).", "Our DFT code, r²SCAN single point (10 atoms, 432 k-points): 31 s on 4 vCPUs (AMD EPYC).", "Together these used 11 vCPU-minutes."]}}